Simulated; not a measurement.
{"formula": "As0.733Sb1.267Te3", "space_group": "R-3m", "property": "random alloy", "of": {"alloy": "(As1-xSbx)2Te3", "x": 0.633}, "method": {"name": "r²SCAN+rVV10 on a special quasirandom cell of 75 atoms, at 0 K and without the entropy of mixing; the gap is HSE06's without spin–orbit coupling, self-consistent on one k-point, plus what a dense mesh adds in the end members, and with degenerate band edges averaged", "program": "The DFT code, and icet 4.0 for the arrangement", "known_error": "In our tests on 27 semiconductors to which it gave under 1 eV, HSE06 missed the measured gap by 0.2 eV on average; in 15 alloys, mostly of tetrahedral semiconductors, its bowing was 0.2 eV off on average."}, "notes": ["A point with no name holds a band edge of an end member, and in the alloy may lie on a valley's slope.", "The distances are means over each shared site's 6 nearest atoms.", "The formation energy is relative to rhombohedral Sb, grey As and trigonal Te.", "Coordinates of k are in the reciprocal axes of the conventional cell."], "caution": "Some of these results are doubtful; see the notes after them.", "structure": {"cell": {"a": 4.208, "c": 30.704}, "sites": [[{"As": 0.367, "Sb": 0.633}, "6c", 0, 0, 0.397], ["Te", "3a", 0, 0, 0], ["Te", "6c", 0, 0, 0.2158]], "relaxed_in": "r²SCAN+rVV10", "starting_structure": "one between the relaxed As2Te3 and Sb2Te3, both begun in the structure of As2Te3, which is a calculated one from the Materials Project"}, "values": {"band_gap_eV": 0.52, "band_gap_with_spin_orbit_eV": null, "gap_type": null, "valence_top_at": "Γ", "conduction_bottom_at": "Γ", "gaps_to_the_conduction_edge_at_other_points_eV": {"near k = (0, 0.1, 1.18)": 0.53, "zone-boundary point k = (0.5, 0, 0.5)": 0.68, "near k = (0.13, 0.13, 0)": 0.68, "near k = (0.07, 0.07, 0)": 0.77, "near k = (0.23, 0, 0.8)": 0.82, "zone-boundary point k = (0, 0.5, 1)": 0.86}, "bowing_at_this_x_eV": 0.48, "end_members_gaps_in_this_structure_eV": {"As2Te3": 0.52, "Sb2Te3": 0.43}, "mixing_energy_meV_per_atom": 8.0, "interaction_parameter_eV_per_shared_site": 0.086, "formation_energy_eV_per_atom": -0.073, "density_g_per_cm3": 6.26, "volume_Å3_per_atom": 31.38, "volume_above_vegards_law_percent": 0.8, "mean_nearest_neighbour_distances_Å": {"As–Te": 2.97, "Sb–Te": 3.07}}, "ground_state": {"method": "r²SCAN+rVV10", "program": "dft", "energy_above_hull_meV_per_atom": 11}, "notes_on_the_results": {"notes": ["The direct and indirect gaps are too close to tell which is the smaller.", "The gap with spin–orbit coupling has no value, since the coupling was calculated in r²SCAN+rVV10, whose gap is too small here, beside the coupling's strength in these elements, for its change to be carried over safely to HSE06.", "The bowing is of the gap at Γ, which is 0.97 eV in As2Te3 and 0.43 in Sb2Te3.", "The structure is the supercell's average, in As2Te3's symmetry, and the atoms lie up to 0.35 Å from its sites. A learned potential took the relaxation's first steps, and DFT finished it."]}, "run_times": {"this_property": ["r²SCAN+rVV10 single point, 2 runs (5 atoms, 100 k-points): 4 s and 7 s (spin-polarised) on 4 vCPUs.", "r²SCAN+rVV10 relaxation, 2 runs (5 atoms): 18 s (144 k-points, 7 steps) and 35 s (338 k-points, 6 steps) on 4 vCPUs (Intel Xeon).", "r²SCAN+rVV10 single point with band energies, 6 runs (5 atoms): from 6 s (15 k-points, bands at 9 k-points) to 14 s (200 k-points, bands at 106 k-points) on 4 vCPUs, summing to 50 s.", "r²SCAN+rVV10 single point with band energies (75 atoms, 1 k-point, bands at 22 k-points): 2.0 min on 16 vCPUs (Intel Xeon).", "r²SCAN+rVV10+SOC single point with band energies, 3 runs (5 atoms, bands at 9 k-points): from 10 s (100 k-points) to 15 s (15 k-points) on 4 vCPUs, summing to 38 s.", "r²SCAN+rVV10+SOC single point with band energies (5 atoms, 100 k-points, with a search for the band edges over many further k-points): 12 s on 16 vCPUs (AMD EPYC).", "The learned potential PET-MAD, first guess at the structure, which DFT may not use (5 atoms): 15 s on 4 vCPUs (AMD EPYC).", "r²SCAN+rVV10 single point, 5 runs (5 atoms): from 6 s (100 k-points, light settings) to 9 s (100 k-points, spin-polarised, light settings) on 4 vCPUs (AMD EPYC), summing to 40 s.", "r²SCAN+rVV10 relaxation (5 atoms, 121 k-points, 7 steps): 11 s on 4 vCPUs (AMD EPYC).", "r²SCAN+rVV10 relaxation, 2 runs: 8 s (5 atoms, 338 k-points, 6 steps) and 3.8 min (75 atoms, 2×2×2 k-mesh, 8 steps) on 16 vCPUs (AMD EPYC).", "r²SCAN+rVV10 single point with band energies, 3 runs (5 atoms, 169 k-points): from 6 s (bands at 23 k-points) to 11 s (bands at 88 k-points) on 4 vCPUs (AMD EPYC), summing to 23 s.", "The learned potential PET-MAD, relaxations of the shaken end members, with the choice of their supercell (75 atoms): 59 s on 4 vCPUs (AMD EPYC).", "HSE06 single point with band energies, 4 runs (5 atoms, bands at 9 k-points): from 19 s (121 k-points) to 32 s (15 k-points) on 16 vCPUs (Intel Xeon), summing to 1.7 min.", "icet and the learned potential PET-MAD, search for a special quasirandom structure, and its relaxation to start DFT from (75 atoms): 44 s on 4 vCPUs (AMD EPYC).", "HSE06 single point with unfolded bands (75 atoms, 1 k-point, bands at 7 k-points): 51 min on 32 vCPUs (AMD EPYC).", "HSE06 single point with unfolded bands (75 atoms, 1 k-point, bands at 1 k-point): 9.4 min on 60 vCPUs (Intel Xeon).", "r²SCAN+rVV10+SOC single point with band energies (75 atoms, 1 k-point, bands at 1 k-point): 89 s on 16 vCPUs (AMD EPYC).", "Together these used 39 vCPU-hours.", "Of these, the runs added for a random alloy's supercell (methods run: r²SCAN+rVV10, a learned potential, HSE06, r²SCAN+rVV10+SOC) used 39 vCPU-hours.", "A calculation may also rest on runs that weren't added for it.", "Its runs, timed or not, include those on its pure end members."]}}